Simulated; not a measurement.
{"formula": "Na", "space_group": "Im-3m", "property": "the thermal expansion, the Grüneisen parameter, and the volume and bulk modulus when warm", "method": {"name": "quasi-harmonic phonons, starting from the crystal as relaxed in r²SCAN", "program": "The DFT code; the learned potential PET-OMAD; the learned potential PET-MAD; the learned potential PET-OMat", "settings": {"functional": "PBEsol", "axes": false}, "run_in": "PBEsol", "by_quantity": ["bulk modulus: PBEsol, Reuss's bound at 300 K, on the crystal relaxed again in that", "Grüneisen parameter, linear thermal expansion: PBEsol, quasi-harmonic to first order, at 300 K, on the crystal relaxed again in that", "heat capacity: PBEsol, quasi-harmonic to first order, at constant pressure, with the electrons' part, if any, at 300 K, on the crystal relaxed again in that"], "in_general": "Phonons at a few wavevectors are calculated with the crystal pulled and pushed, after relaxing it in the chosen functional. Grüneisen's relation gives the expansion, at the volume of 0 K. Further anharmonicity and magnetic disorder are left out. For 50 simple crystals at 300 K, PBEsol and r²SCAN were typically 5–10% off measurement, and one time in ten a quarter off (Adachi, 2009; Corruccini and Gniewek, 1961; others). The DFT code gives the forces and stresses. Our own scripts take the compliance and the phonons by finite differences, and sum over the modes. Learned potentials, on structures that they relaxed, usually guide the choice of wavevectors and swelling.", "caveats": ["Learned potentials only chose its wavevectors and screened its stability.", "Here the full approximation takes each frequency as a straight line in the strain. In our test on seven cubic crystals, a fifth to a third of its rise over the first-order value came from that simplification.", "This first-order formula was chosen here over the full quasi-harmonic one because it matched measured expansions better, and this crystal may have been among those compared."]}, "caution": "Some of these results are doubtful; see the notes after them.", "structure": {"cell": {"a": 4.224}, "sites": [["Na", "2a", 0, 0, 0]], "relaxed_in": "r²SCAN", "starting_structure": "a measured one from the Crystallography Open Database"}, "values": {"mean_linear_thermal_expansion_at_300_K_by_PBEsol_in_10⁻⁶/K": 59.4, "mean_linear_thermal_expansion_from_300_to_1000_K_by_PBEsol_in_10⁻⁶/K": null, "mean_Grüneisen_parameter_at_300_K_by_PBEsol": 1.2, "thermal_pressure_coefficient_at_300_K_by_PBEsol_in_MPa/K": 1.35, "Reuss_bulk_modulus_at_300_K_by_PBEsol_in_GPa": "6.6 (and 7.8 at 0 K without vibrations)", "heat_capacity_at_constant_pressure_at_300_K_by_PBEsol_in_J/(K·mol_of_atoms)": 26.5, "volume_at_300_K_with_vibrations_by_PBEsol_in_Å³_per_atom": "38.33 (and 36.29 without them)", "mean_linear_thermal_expansion_at_300_K_in_the_full_quasi-harmonic_approximation_by_PBEsol_in_10⁻⁶/K": 78.7, "share_of_the_positive_part_of_the_expansion_at_300_K_that_modes_with_a_negative_Grüneisen_parameter_cancel_by_PBEsol_in_%": 0}, "notes_on_the_results": {"notes": ["Thermal expansion, quasi-harmonic to first order, in the DFT code with PBEsol, after relaxing the crystal again in that method, to 36.29 Å³ per atom. The phonons are frozen waves at 14 special wavevectors, in supercells of up to 12 atoms, with the crystal pulled and pushed by up to 0.8%. The wavevectors were chosen by the learned potentials PET-OMAD and PET-MAD, which give 61.6 and 143 × 10⁻⁶/K for the mean coefficient, on structures that the potentials relaxed and DFT didn't. In our tests such a set typically missed a denser one's mean coefficient by 1%, and one time in ten by 4%.", "At 300 K the mean linear coefficient is 59.4 × 10⁻⁶/K. The mean coefficient is 52.1 at 100 K and 58.0 at 200 K. By 400 K its mean length has changed by over 1.7%, beyond which this first-order theory isn't trusted. At face value, and if the crystal stays solid, it gives 59.9 at 400 K, 60.2 at 500 K, 60.7 at 700 K, 61.1 at 1000 K, 61.6 at 1300 K and an average of 60.5 from 300 to 1000 K, which isn't counted as a result. The modes and the stiffness are kept as at 0 K, so a real crystal's coefficient usually rises further when hot.", "At 300 K the coefficient is the mean Grüneisen parameter, 1.20, times the heat capacity, 1.12 J/(K cm³), over three times the bulk modulus, 7.6 GPa by Reuss's bound, all at the volume that zero-point motion gives at 0 K. The first two multiply to the thermal pressure coefficient, by which the pressure rises at fixed volume: 1.35 MPa/K. The full quasi-harmonic approximation, which lets the crystal soften as it swells, gives 78.7 × 10⁻⁶/K, which is no surer. Here the full approximation takes each frequency as a straight line in the strain. In our test on seven cubic crystals, a fifth to a third of its rise over the first-order value came from that simplification.", "The lowest third of the modes, at 50 cm⁻¹ on average, have a Grüneisen parameter of 1.13, and add 18.7 × 10⁻⁶/K to the mean coefficient. For the middle third (91 cm⁻¹) those are 1.16 and 18.8, and for the highest (119 cm⁻¹) 1.33 and 21.5. In our test, a finer set of wavevectors typically moved such a parameter by under 0.1, but by up to 0.4, and a frequency by up to 6%. The electrons add 0.4 × 10⁻⁶/K to the mean coefficient. No mode at these wavevectors has a negative Grüneisen parameter.", "Zero-point motion changes the static crystal's volume by +1.13%, and warming to 300 K by a further +4.46%, which makes 38.33 Å³ per atom. That takes the bulk modulus from the static crystal's 7.8 GPa to 6.6. The heat capacity at 300 K is 24.9 J/(K·mol of atoms) at constant volume, and 26.5 at constant pressure. Of each, 0.3 is the electrons'.", "The calculated modes' frequencies follow, in cm⁻¹ at the volume of 0 K, with each one's Grüneisen parameter under an even pressure in brackets. At q = (1/6, 0, 0), which stands for 2.8% of the zone: 2 × 32 (0.78), 38 (1.59). At q = (1/3, 1/6, 0), which stands for 11.1% of the zone: 38 (1.19), 66 (0.82), 95 (1.36). At q = (1/2, 1/3, 0), which stands for 11.1% of the zone: 40 (1.34), 88 (0.85), 127 (1.46). At q = (1/2, 1/6, 1/6), which stands for 11.1% of the zone: 55 (1.03), 91 (1.12), 115 (1.39). At q = (2/3, 1/3, 1/6), which stands for 11.1% of the zone: 58 (0.97), 105 (1.17), 123 (1.45). At q = (1/6, 1/6, 1/6), which stands for 3.7% of the zone: 2 × 37 (1.02), 79 (1.30). At q = (1/3, 1/3, 1/6), which stands for 11.1% of the zone: 44 (1.33), 76 (1.04), 116 (1.39). At q = (1/2, 1/2, 1/6), which stands for 5.6% of the zone: 47 (1.43), 91 (1.01), 128 (1.49). At q = (1/2, 1/3, 1/3), which stands for 11.1% of the zone: 65 (1.27), 96 (1.36), 118 (1.44). At q = (1/2, 0, 0), which stands for 2.8% of the zone: 2 × 89 (0.96), 92 (1.56). At q = (2/3, 1/6, 0), which stands for 11.1% of the zone: 86 (1.19), 106 (1.03), 121 (1.33). At q = (5/6, 1/6, 1/6), which stands for 3.7% of the zone: 95 (1.02), 2 × 121 (1.22). At P, which stands for 0.9% of the zone: 3 × 99 (1.45). At q = (5/6, 0, 0), which stands for 2.8% of the zone: 120 (1.18), 2 × 121 (1.10). Here q is in the reciprocal axes of the conventional cell.", "In DFT the crystal is stable at the wavevectors that were calculated, near the volume that zero-point motion gives it, and hasn't been tested elsewhere. The electrons are smeared by 0.25 eV, which can hide an instability that comes from states near the Fermi level. The crystal is stable throughout the zone in the learned potentials PET-OMAD, PET-MAD and PET-OMat, on structures that the potentials relaxed and DFT didn't. Left out are defects, melting and other changes of phase, and any anharmonicity beyond the modes' shift with strain. In our test the first-order coefficient in plain PBEsol was 14 to 24% too low for five soft metals, of the alkalis and the heaviest p elements."], "on_the_method": {"caveats": ["The crystal is stable throughout the zone in the learned potentials PET-OMAD, PET-MAD and PET-OMat, on structures that the potentials relaxed and DFT didn't. Left out are defects, melting and other changes of phase, and any anharmonicity beyond the modes' shift with strain. In our test the first-order coefficient in plain PBEsol was 14 to 24% too low for five soft metals, of the alkalis and the heaviest p elements.", "The wavevectors were chosen by the learned potentials PET-OMAD and PET-MAD, which give 61.6 and 143 × 10⁻⁶/K for the mean coefficient, on structures that the potentials relaxed and DFT didn't. In our tests such a set typically missed a denser one's mean coefficient by 1%, and one time in ten by 4%.", "For the middle third (91 cm⁻¹) those are 1.16 and 18.8, and for the highest (119 cm⁻¹) 1.33 and 21.5. In our test, a finer set of wavevectors typically moved such a parameter by under 0.1, but by up to 0.4, and a frequency by up to 6%."]}}, "run_times": {"this_calculation": ["PBEsol single point, 35 runs: from 1 s (1 atom, 7×7×7 k-mesh) to 30 s (12 atoms, 80 k-points) on 4 vCPUs, summing to 5.5 min.", "PBEsol relaxation, 2 runs (1 atom): 5 s (18×18×18 k-mesh, 3 steps) and 6 s (14×14×14 k-mesh, 5 steps) on 4 vCPUs (Intel Xeon).", "The learned potential PET-OMAD, relaxation, and quasi-harmonic phonons in supercells (1-atom unit cell): 28 s on 4 vCPUs (AMD EPYC).", "The learned potential PET-MAD, relaxation, and quasi-harmonic phonons in supercells (1-atom unit cell): 33 s on 4 vCPUs (AMD EPYC).", "The learned potential PET-OMat, relaxation, and quasi-harmonic phonons in supercells (1-atom unit cell): 26 s on 4 vCPUs (AMD EPYC).", "Together these used 29 vCPU-minutes."]}}